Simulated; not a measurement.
{"formula": "GeS", "space_group": "Pnma", "property": "point defect", "of": {"defect": "S vacancy"}, "method": {"name": "HSE06 supercell at one k-point, with the atoms held where r²SCAN+rVV10 left them after a search in PBEsol, and corrected for its size", "program": "VASP 6.6.1, with our DFT code for the band gap and the permittivities, and pydefect 0.10.1 for the correction", "known_error": "Seven anion vacancies' levels were 0.5 eV from measured ones on average."}, "notes": ["Charges from +2 to −2 were calculated, in a supercell of 48 atoms whose images lie 9.6 Å apart. There, at one mean-value k-point, away from Γ, VASP relaxed 15 defect structures with PBEsol, and then, with r²SCAN+rVV10, the best at each charge that the defect held. A relaxation stops, often at its first step in the second functional, once it is predicted to gain under 4 meV more in the first or 8 meV in the second, and that gain is counted. One that runs out of steps may have up to 50 meV left. The size correction (after Kumagai and Oba) uses a static permittivity of 16 to 20 by axis.", "Only the nearest neighbours are listed, so longer bonds may be left out.", "The remaining notes are on the crystal's structure and ground state.", "The gap in r²SCAN+rVV10 is typically 20 to 30% too narrow, by our tests."], "caution": "Some of these results are doubtful; see the notes after them.", "structure": {"cell": {"a": 10.573, "b": 3.605, "c": 4.424}, "sites": [["Ge", "4c", 0.1244, 0.25, 0.1302], ["S", "4c", 0.3476, 0.25, 0.9902]], "relaxed_in": "r²SCAN+rVV10", "starting_structure": "a measured one from the Crystallography Open Database"}, "values": {"host_band_gap_eV": 1.69, "stable_charges": [2, 0, -1, -2], "further_charges_may_be_stable": true, "transition_levels": [{"charges": "+2/0", "above_valence_band_eV": 0.56, "below_conduction_band_eV": 1.13}, {"charges": "0/-1", "above_valence_band_eV": 1.1, "below_conduction_band_eV": 0.59}, {"charges": "-1/-2", "above_valence_band_eV": 1.2, "below_conduction_band_eV": 0.49}]}, "ground_state": {"method": "r²SCAN+rVV10", "program": "our DFT code", "energy_above_hull_meV_per_atom": 20, "magnetic_order": "none"}, "notes_on_the_results": {"notes": ["VASP then ran HSE06 on five of the defect's structures and on the perfect cell, with the atoms held. Those are the states that were stable in r²SCAN or might become so, and the hybrid hasn't tested any other charge. The valence-band top is the perfect cell's highest level, moved by r²SCAN's step from its k-point to the true top, and the gap of 1.7 eV is HSE06's by our DFT code.", "As the Fermi level rises through the gap, the defect's charge goes from +2 to 0, then −1, then −2. (+2/0) lies 0.56 eV above the valence-band top and 1.13 eV below the conduction-band bottom. It takes more than one electron at once, but there the charge +1 lies 0.03 eV higher, so near that a negative U isn't shown. (0/−1) lies 1.10 eV above the valence-band top and 0.59 eV below the conduction-band bottom. (−1/−2) lies 1.20 eV above the valence-band top and 0.49 eV below the conduction-band bottom.", "Counting from the valence-band top, the study from r²SCAN+rVV10's energies, in the same gap, has (+2/+1) at 0.36 eV; (+1/0) at 0.50 eV; (0/−1) at 0.99 eV; (−1/−2) at 1.15 eV.", "At a charge of +2, its 3 nearest Ge (at first 2.43 Å away) move by 0.4 to 0.7 Å outwards. At a charge of 0, one Ge atom nearby moves 1.5 Å towards the site, and then has 2 S at 2.35 to 2.46 Å and 2 Ge at 2.62 to 2.86 Å. At a charge of −1, with one unpaired electron and 43% of the atoms' spin on one Ge, one Ge atom nearby moves 1.7 Å towards the site, and then has 1 S at 2.43 Å and 2 Ge at 2.55 to 2.63 Å. At a charge of −2, one Ge atom nearby moves 1.7 Å towards the site, and then has 1 S at 2.53 Å and 2 Ge at 2.54 to 2.58 Å.", "The study in r²SCAN has these doubts, which the hybrid hasn't tested. With the Fermi level at the conduction-band bottom, Ge on S's site and a distant vacancy of Ge together cost 1.8 eV less, so there this vacancy may turn into such a pair.", "The charge −1 is stable by only 0.05 eV, which is within this method's error, so it may not be stable at all."]}, "run_times": {"this_property": ["Our DFT code, r²SCAN single point, 2 runs (8 atoms): 4 s (60 k-points) and 7 s (240 k-points) on 4 vCPUs (AMD EPYC).", "Our DFT code, r²SCAN single point with band energies, 3 runs (8 atoms): from 4 s (60 k-points, bands at 14 k-points) to 10 s (60 k-points, bands at 100 k-points) on 4 vCPUs (AMD EPYC), summing to 21 s.", "Our DFT code, HSE06 single point with band energies (8 atoms, 96 k-points, bands at 3 k-points): 56 s on 16 vCPUs (AMD EPYC).", "Our DFT code, r²SCAN DFPT Γ-point phonons, permittivity and Born charges with their ground state (8 atoms, 120 k-points, 576-point k-mesh for the density and further k-points of its own for the field's response): 55 s on 16 vCPUs (AMD EPYC).", "pydefect, finite-size charge corrections, 19 runs: 2 to 3 s each on 4 vCPUs, summing to 45 s.", "Its runs, timed or not, include those on the perfect crystal, and the semilocal search for the defect's structures."]}}